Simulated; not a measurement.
{"formula": "Sc3MgAg", "space_group": "Cmcm", "property": "Bader charges", "method": {"name": "r²SCAN, with Bader's analysis of the density", "program": "our DFT code", "known_error": "In our tests on over 100 crystals, our DFT code's and VASP's mean charges of an element differed by 0.01 e in the median, and by about 0.3 e at most, in perchlorates, where our DFT code's match a calculation with all the electrons."}, "notes": ["A Bader charge is not an oxidation state: in a salt it's usually smaller, and in an alloy it also counts how the atoms share the space.", "Our own script averages the atoms' charges, and gives any maximum of the density on a bond between two like atoms of a non-metal or metalloid to those atoms.", "Electrons between the atoms, as in an electride, count as an atom's unless the density has a maximum there.", "The remaining notes are on the crystal's structure and ground state.", "r²SCAN can give a metal moments that are too large, or that the real one lacks, and can choose the wrong order."], "caution": "Some of these results are doubtful; see the notes after them.", "structure": {"cell": {"a": 4.854, "b": 18.867, "c": 4.829}, "sites": [["Sc", "4c", 0, 0.0553, 0.25], ["Sc", "4c", 0, 0.2499, 0.25], ["Sc", "4c", 0, 0.4415, 0.25], ["Mg", "4c", 0, 0.8478, 0.25], ["Ag", "4c", 0, 0.6575, 0.25]], "relaxed_in": "r²SCAN", "starting_structure": "a calculated one from the Alexandria database"}, "values": {"mean_charges_e": {"Sc": null, "Mg": 0.01, "Ag": -2.72}, "mean_basin_volumes_Å3": {"Sc": 16.6, "Mg": 18.7, "Ag": 39.0}, "electrons_outside_the_atoms_per_formula_unit": null}, "ground_state": {"method": "r²SCAN", "program": "our DFT code", "energy_above_hull_meV_per_atom": 46, "magnetic_order": "ferromagnetic", "kind_of_order_is_decided_in_this_method": false}, "notes_on_the_results": {"notes": ["The density has maxima away from the nuclei, whose 0.35 electrons per formula unit belong to no atom.", "Some are so faint that a small change of the density could remove them. Sc has +1.02 e with them and about +0.90 without, so its charge is not settled.", "The basins leave out 3% of the cell, where the density is under 0.001 electrons per bohr³ or belongs to no atom.", "The remaining notes are on the crystal's structure and ground state.", "The magnetic order is undecided, since the lowest states are too close to rank with confidence."]}, "run_times": {"this_property": ["Our DFT code, r²SCAN single point with Bader charges (10 atoms, 400 k-points, spin-polarised): 50 s on 16 vCPUs (AMD EPYC)."]}}